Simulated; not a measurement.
{"formula": "SrMn2Sb2", "space_group": "P-3m1", "property": "vacancy", "of": {"defect": "Sr vacancy", "charge": 0}, "method": {"name": "r²SCAN+rVV10 supercell, relaxed in a fixed cell", "program": "dft", "known_error": "In 25 pure metals the vacancy's energy was 0.3 eV from the measured one on average and up to 1.1 eV off, and five vacancies other than O's in compounds with a gap were 0.2 to 1.1 eV too low; no alloy or metallic compound was checked, and of magnetic compounds only two oxides, whose O vacancies were 0.3 and 0.9 eV too high."}, "notes": ["It is in an antiferromagnetic supercell of 60 atoms that repeats every 11.9 Å.", "In the compound the chemical potential of Sr is at most its element's, and wherever it is lower, the vacancy costs less by as much.", "This functional tends to spread holes that may really be localised, with a distortion and a deep level, and no starting structure was made to localise a single one.", "Only the neutral defect was calculated, though in a crystal with a gap a charged one may cost less.", "The values leave out spin–orbit coupling.", "The remaining notes are on the crystal's structure and ground state.", "Without a U, the gap in r²SCAN+rVV10 of a compound with moments on an open d shell can be several times too narrow.", "With spin–orbit coupling a gap in r²SCAN+rVV10 is usually too narrow, so it needn't be nearer the real one than the gap without.", "r²SCAN+rVV10 can choose the wrong magnetic order, or give one to a crystal that really has none."], "caution": "Some of these results are doubtful; see the notes after them.", "structure": {"cell": {"a": 4.563, "c": 7.708}, "sites": [["Sr", "1a", 0, 0, 0], ["Mn", "2d", "1/3", "2/3", 0.3828], ["Sb", "2d", "1/3", "2/3", 0.7342]], "relaxed_in": "r²SCAN+rVV10", "starting_structure": "a calculated one from the Materials Project"}, "values": {"formation_energy_with_its_atom_put_in_its_element_eV": 3.52, "the_same_with_no_atom_moved_eV": 3.64, "element_as": "fcc Sr (space group Fm-3m, ferromagnetic in r²SCAN+rVV10, unlike the real metal; the moments lower that metal by about 8 meV per Sr atom)", "change_of_net_moment_muB": 0.0}, "ground_state": {"method": "r²SCAN+rVV10", "program": "dft", "energy_above_hull_meV_per_atom": 0, "magnetic_order": "antiferromagnetic"}, "notes_on_the_results": {"notes": ["Relaxing moves the nearest atoms: 6 Sb by 0.04 Å inwards; 6 Mn by 0.02 Å inwards.", "The crystal's gap in r²SCAN+rVV10 is 0.38 eV, and the vacancy leaves 2.0 holes in the valence band or near it. Electrons or holes crowd the band of so small a cell, and an estimate of that, 0.29 eV, has been taken off the energy. Even so, the vacancy's energy can lie 0.5 eV from a lone one's.", "A learned potential (PET-OMat) gave DFT its first guess, and found no other low minimum by pushing the atoms around this vacancy. Two further starting structures for DFT had a new bond between two of the vacancy's anions. Those gave no clearly lower form."]}, "run_times": {"this_property": ["The learned potential PET-OMat, relaxations of a supercell with a vacancy (59 atoms, 1 defect position): 32 s on 16 vCPUs (AMD EPYC).", "r²SCAN+rVV10 relaxation in a fixed cell, 4 runs (9 k-points, spin-polarised): from 61 s (60 atoms, 4 steps) to 2.5 min (59 atoms, 8 steps) on 16 vCPUs (Intel Xeon), summing to 7.0 min.", "r²SCAN+rVV10 single point, 5 runs (59 atoms, spin-polarised): from 32 s (9 k-points) to 3.6 min (32 k-points) on 16 vCPUs (Intel Xeon), summing to 9.6 min.", "r²SCAN+rVV10 single point, 2 runs (5 atoms, spin-polarised): 6 s (108 k-points) and 17 s (384 k-points) on 4 vCPUs (Intel Xeon).", "Together these used 4.6 vCPU-hours.", "Its runs, timed or not, include those on the perfect crystal, but not any shared ones behind its element's energy."]}}